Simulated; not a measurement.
{"formula": "Sc3IrGa2", "space_group": "P4/mmm", "property": "orbital make-up of the electronic states", "method": {"name": "r²SCAN, with Löwdin's projections of the states", "program": "our DFT code", "known_error": "In our tests on 61 crystals, our DFT code and VASP agreed within 0.05 eV on a centre and 1 point on a share nine times in ten, but another choice of orbitals often changes a share by 10 to 60% of itself, and typically moves a centre by 0.1 eV, or by 0.3 for an early metal's d and 0.7 for a metal's p."}, "notes": ["Our DFT code projects the states on free atoms' orbitals, made orthogonal by Löwdin's method, and our own script averages over energy, so counts and shares are approximate.", "A shell's centre is the mean energy of the middle 80% of its filled states, over all its element's atoms, and its marks are the means around their 10% and 90% points. Its count includes its share of the bonds, so a formally empty shell has one too.", "Energies are from the Fermi level, and states are counted down to −12 eV, or −17 for Sc 3d, Ga 4s and Ga 4p. A shell may have gaps between its marks, so its centre is a mean and needn't be a level. Weight in a distant band can pull a mark far out, and the centre too.", "Densities of states are of both spins, and are converged to about 5%, except beside narrow peaks and in dips. Those at the Fermi level are averaged over about 0.1 eV, so beside a steep edge they take in its tail.", "The rest of the states lies in shells that aren't named, such as most elements' outer s, or in no orbital, as between the atoms. Most metals' empty p shells aren't projected on, so their neighbours' counts and shares take in part of that weight.", "The d shell of Sc is wide enough to take in part of the neighbours' states, so its weight in the filled states and at the Fermi level can be too high.", "These states are calculated without spin–orbit coupling, which would split Ir 5d."], "structure": {"cell": {"a": 3.308, "c": 9.836}, "sites": [["Sc", "1a", 0, 0, 0], ["Sc", "2g", 0, 0, 0.3438], ["Ir", "1d", 0.5, 0.5, 0.5], ["Ga", "2h", 0.5, 0.5, 0.172]], "relaxed_in": "r²SCAN", "starting_structure": "a calculated one from the Alexandria database"}, "values": {"filled_shells": {"Sc 3d": {"electrons_per_atom": 1.9, "centre_eV": -2.41, "lower_mark_eV": -5.5, "upper_mark_eV": -0.4}, "Ir 5d": {"electrons_per_atom": 8.1, "centre_eV": -3.17, "lower_mark_eV": -4.3, "upper_mark_eV": -1.8}, "Ga 4s": {"electrons_per_atom": 1.2, "centre_eV": -6.77, "lower_mark_eV": -8.5, "upper_mark_eV": -3.5}, "Ga 4p": {"electrons_per_atom": 2.4, "centre_eV": -2.7, "lower_mark_eV": -6.2, "upper_mark_eV": -0.9}}, "states_at_the_fermi_level_per_eV_per_atom": 0.4, "mean_states_per_eV_per_atom_in_ranges_from_the_fermi_level": {"−1.5 to 0 eV": 0.44, "−0.3 to 0 eV": 0.47, "0 to 0.3 eV": 0.4, "0 to 1.5 eV": 0.89}, "shares_at_the_fermi_level_percent": {"Sc 3d": 46, "Ir 5d": 29, "Ga 4p": 13, "Ga 4s": 3, "the rest": 9}, "states_at_the_fermi_level_per_eV_per_atom_of_its_element": {"Sc 3d": 0.37, "Ir 5d": 0.69, "Ga 4s": 0.036, "Ga 4p": 0.16}}, "ground_state": {"method": "r²SCAN", "program": "our DFT code", "energy_above_hull_meV_per_atom": 22, "magnetic_order": "none"}, "notes_on_the_results": {"notes": ["Within 1.5 eV of the Fermi level the density of states, per eV and atom and averaged over about 0.1 eV, is highest (1.56) at +1.10 eV. Within 1.5 eV of the Fermi level it is lowest (0.35) at −0.75 eV."]}, "run_times": {"this_property": ["Our DFT code, r²SCAN single point with density of states (6 atoms, 484 k-points, 2,800-point k-mesh for the density of states): 36 s on 4 vCPUs (AMD EPYC)."]}}